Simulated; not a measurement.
{"formula": "BaAuZn2Al", "space_group": "Imm2", "property": "Mössbauer parameters", "of": {"nucleus": "197Au"}, "method": {"name": "r²SCAN", "program": "dft", "known_error": "Those of linear gold(I) were 11 to 38% too small, and those of square-planar gold(III) up to 1.9 mm/s off, most of all where the measured one is near zero."}, "notes": ["Spin–orbit coupling is left out, which can move the gradients at and beside Au. In our tests it moved some heavy elements' by next to nothing, and Bi's in Bi₂Se₃ by over half.", "The line was fitted to shifts from −1.47 to +2.45 mm/s, so one outside that range may be further off."], "structure": {"cell": {"a": 4.474, "b": 4.524, "c": 11.099}, "sites": [["Ba", "2a", 0, 0, 0], ["Au", "2a", 0, 0, 0.3729], ["Zn", "2a", 0, 0, 0.6265], ["Zn", "2b", 0, 0.5, 0.2441], ["Al", "2b", 0, 0.5, 0.7505]], "relaxed_in": "r²SCAN", "starting_structure": "a calculated one from the Alexandria database"}, "values": {"sites": {"Au": {"isomer_shift_mm_per_s": null, "quadrupole_splitting_mm_per_s": 1.58, "Vzz_1e21_V_per_m2": 14.7, "asymmetry": 0.3, "Vzz_axis": "along b"}}}, "ground_state": {"method": "r²SCAN", "program": "dft", "energy_above_hull_meV_per_atom": 77, "magnetic_order": "none"}, "notes_on_the_results": {"notes": ["The parameters are for atoms at rest. Velocities are for the γ ray of 77.3 keV. The splitting has the sign of eQVzz, for the ground level's tabulated quadrupole moment Q of +547 mb (Stone, IAEA, INDC(NDS)-0833, 2021).", "At Au the isomer shift comes out as +5.31 mm/s.", "By Löwdin's projections in the DFT code, Au's d orbitals hold 9.68 electrons, and dxy + dx²−y² − (dxz + dyz)/2 − dz² is −0.02, with z along the axis of Vzz. These counts move charge from anions to cations, so they compare only between sites with like neighbours, and to about 0.03 electron. A positive imbalance makes Vzz more positive, but uneven p orbitals, which aren't counted, often outweigh it.", "The isomer shift is against a source in Pt, from the density at the nucleus by a straight line that is fitted to the measured shifts of 12 sites. It misses those by nearly a fifth of their range, so the shift isn't given as a value."]}, "run_times": {"this_property": ["r²SCAN single point with electric field gradients (5 atoms, 3,600 k-points): 83 s on 4 vCPUs (Intel Xeon).", "r²SCAN single point with electric field gradients on a coarser k-mesh as a check (5 atoms, 1,600 k-points): 39 s on 4 vCPUs (Intel Xeon).", "r²SCAN single point (5 atoms, 864 k-points): 71 s on 4 vCPUs (Intel Xeon).", "Together these used 13 vCPU-minutes."]}}